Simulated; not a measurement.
{"material": "ZrO2 with Se on 1.56% of the anion sites, stress-free", "wanted": "its permittivity, stiffness and piezoelectric constants", "series": ["Fluorite oxides with 1 Se on anion sites, in a cell of 32 formula units, stress-free: the host changes", "ZrO2 with n Se on anion sites, in a cell of 32 formula units, stress-free: the number n changes"], "method": "Plane-wave PAW DFT in our DFT code, at 0 K, in a neutral periodic cell of 32 formula units, Zr32O63Se, with a smooth cutoff centred at 570 eV (510 in HSE06). Structures were searched with the learned potential PET-MAD, and relaxed on the forces of r²SCAN+rVV10. Vacancies and guest anions are on the lowest sites that a search of each stress-free phase found. The search for the tetragonal phase leans against forms in which Hf and Zr lose their eighth bond, so such a form can lie lower. The cell's edges are relaxed and its angles held, but for the monoclinic one. Values in r²SCAN, PBEsol, LDA and HSE06 are each relaxed again in that functional, on its own lattice. Gaps are between the last filled and the first empty level on four k-points that include Γ, after a search for lower electronic states. Optical permittivities and Born charges are by perturbation theory, on k-points that our DFT code refines. The ions' harmonic response, the stiffness and the Berry phases are by finite differences on the k-point (¼, ¼, ¼), and in HSE06 on those four points.", "definitions": "Permittivities are relative and at fixed strain, stiffnesses are at fixed field, and piezoelectric constants are the proper ones. All are those of one domain, with no part from moving walls, hopping defects or a change of phase. Axes 1, 2 and 3 are x, y and z, which lie along or near each cell's a, b and c. In the polar phase a is the long axis, and c points along the polarisation as counted from the fluorite structure. The tetragonal phase has a cell like the fluorite's, and its fourfold axis is that of its largest shift, which is usually a. d33f is along c, with the plane across it clamped. A mean is a third of the trace. The effective polar frequency is that at which one vibration with all the Born charges' strength would give the ions' part of the permittivity. The shifts are means along axis 3, for a field or a strain along it, and linearity is tested only there. Coordinations are Hoppe's effective ones.", "known_errors": ["Mean errors of r²SCAN+rVV10 against measurements at room temperature, with marks that were set beforehand: monoclinic and polar fluorites' static permittivity, 17% on 4 values (mark 25%); bulk yttria-stabilised zirconia's static permittivity, 21% on 4 values (mark 20%) and 44% on 1 change with doping, which misses; doped tetragonal and cubic films' static permittivity, 41% on 6 values (mark 25%), which misses; yttria-stabilised zirconia's optical permittivity, 9% on 1 value (mark 10%).", "For HfO2 and its alloys alone, the sizes were off by these amounts: static permittivity −31 to +145% (8 values).", "For ZrO2 and its alloys alone, the sizes were off by these amounts: static permittivity −11 to +27% (6 values); optical permittivity +9% (1 value).", "Laboratories differ by up to about half on these permittivities. Stiffnesses, piezoelectric constants, strained films and uncompensated vacancies weren't checked against measurements.", "Against denser k-meshes, in one or two doped cells, the semilocal permittivities, stiffnesses and e33 moved by 0.2% at most, and the shears' e by under 2%, but the one k-point splits tetragonal HfO2's two equal principal values by up to 6%.", "In 16 polar cells VASP, along our DFT code's patterns of shifts, differed on average by 2.9% in the ions' part of ε33, 3.7% in e33 and 0.6% in C33.", "In 3 doped hafnias, the standard deviation between two or three quasi-random arrangements was 0 to 2% in the monoclinic phase's mean static permittivity, 1 to 5% in the polar one's, 18 to 39% in the tetragonal one's and 7 to 43% in e33.", "In 5 doped zirconias, the standard deviation between two or three quasi-random arrangements was 0 to 1% in the monoclinic phase's mean static permittivity, 1 to 10% in the polar one's, 2 to 7% in the tetragonal one's and 3 to 32% in e33."], "doubts": ["Some of these results are doubtful; see the notes after them."], "phases": {"polar orthorhombic (Pca2₁)": {"mean_static_permittivity": {"r²SCAN+rVV10": 25.8, "r²SCAN": 26.8, "PBEsol": 27.1, "LDA": 25.2, "HSE06": 25.7}, "static_permittivity_11_22_33": {"r²SCAN+rVV10": [22.3, 27.8, 27.5], "r²SCAN": [22.9, 29.0, 28.5], "PBEsol": [23.5, 29.9, 28.0], "LDA": [22.0, 27.6, 25.9], "HSE06": [21.9, 27.8, 27.4]}, "mean_optical_permittivity": {"r²SCAN+rVV10": 5.21, "r²SCAN": 5.19, "PBEsol": 5.7, "LDA": 5.68, "HSE06": 4.82}, "e33_C_per_m2": {"r²SCAN+rVV10": -1.68, "r²SCAN": -1.53, "PBEsol": -1.56, "LDA": -1.77, "HSE06": -1.5}, "e31_C_per_m2": {"r²SCAN+rVV10": -1.68, "r²SCAN": -2.0, "PBEsol": -1.56, "LDA": -1.21, "HSE06": -2.1}, "e32_C_per_m2": {"r²SCAN+rVV10": -1.94, "r²SCAN": -1.98, "PBEsol": -1.82, "LDA": -1.71, "HSE06": -1.9}, "e15_C_per_m2": {"r²SCAN+rVV10": -0.27, "r²SCAN": -0.33, "PBEsol": -0.27, "LDA": -0.2, "HSE06": -0.35}, "e24_C_per_m2": {"r²SCAN+rVV10": 0.75, "r²SCAN": 0.76, "PBEsol": 0.79, "LDA": 0.78, "HSE06": 0.67}, "d33_pm_per_V": {"r²SCAN+rVV10": -2.8, "r²SCAN": -2.1, "PBEsol": -2.7, "LDA": -3.7, "HSE06": -2.0}, "d31_pm_per_V": {"r²SCAN+rVV10": -2.5, "r²SCAN": -4.0, "PBEsol": -2.3, "LDA": -0.7, "HSE06": -4.6}, "d32_pm_per_V": {"r²SCAN+rVV10": -3.4, "r²SCAN": -3.3, "PBEsol": -3.3, "LDA": -3.0, "HSE06": -2.8}, "d15_pm_per_V": {"r²SCAN+rVV10": -3.1, "r²SCAN": -4.1, "PBEsol": -3.3, "LDA": -2.2, "HSE06": -4.5}, "d24_pm_per_V": {"r²SCAN+rVV10": 9.2, "r²SCAN": 9.5, "PBEsol": 10.5, "LDA": 9.6, "HSE06": 8.0}, "d33f_pm_per_V": {"r²SCAN+rVV10": -4.73, "r²SCAN": -4.28, "PBEsol": -4.53, "LDA": -5.0, "HSE06": -4.03}, "C11_C22_C33_GPa": {"r²SCAN+rVV10": [363, 367, 354], "r²SCAN": [339, 365, 357], "PBEsol": [352, 355, 344], "LDA": [388, 373, 353], "HSE06": [336, 380, 372]}, "C23_C13_C12_GPa": {"r²SCAN+rVV10": [123, 104, 147], "r²SCAN": [121, 95, 134], "PBEsol": [122, 106, 146], "LDA": [131, 122, 168], "HSE06": [124, 92, 131]}, "C44_C55_C66_GPa": {"r²SCAN+rVV10": [81, 87, 120], "r²SCAN": [80, 80, 115], "PBEsol": [76, 82, 115], "LDA": [81, 91, 125], "HSE06": [83, 79, 115]}, "Hill_bulk_and_shear_moduli_GPa": {"r²SCAN+rVV10": [203, 103], "r²SCAN": [195, 100], "PBEsol": [200, 98], "LDA": [217, 104], "HSE06": [197, 103]}, "gap_eV": {"r²SCAN+rVV10": 3.23, "r²SCAN": 3.24, "PBEsol": 2.76, "LDA": 2.72, "HSE06": 4.11}, "lattice_constants_A": {"r²SCAN+rVV10": [5.293, 5.085, 5.095], "r²SCAN": [5.309, 5.097, 5.111], "PBEsol": [5.278, 5.075, 5.082], "LDA": [5.234, 5.04, 5.04], "HSE06": [5.291, 5.083, 5.096]}, "what_explains_them_in_r²SCAN+rVV10": {"volume_per_cation_site_A3": 34.29, "density_g_per_cm3": 6.063, "by_element": {"Zr": {"coordination": 6.7, "bond_A": 2.152, "bader_charge_e": 2.68, "mean_born_charge_e": 5.38, "shift_against_O_pm_per_MV_per_cm": 0.91, "shift_against_O_pm_per_percent_of_strain": -1.18}, "O": {"coordination": 3.4, "bond_A": 2.149, "bader_charge_e": -1.34, "mean_born_charge_e": -2.7}, "Se": {"coordination": 3.5, "bond_A": 2.543, "bader_charge_e": -1.0, "mean_born_charge_e": -1.71, "shift_against_O_pm_per_MV_per_cm": -0.38, "shift_against_O_pm_per_percent_of_strain": 0.99}}, "largest_shear_stress_that_the_held_shape_leaves_GPa": 1.6, "anions'_mean_polar_shift_A": 0.306, "vacancies'_and_guest_anions'_sites": [{"what": "Se", "bonded_sites": ["Zr", "Zr", "Zr"]}], "effective_polar_frequency_per_cm": 300, "ions'_part_of_the_permittivity_33": {"linear": 22.4, "between fields of ±1 MV/cm": 22.4}, "with_the_ions_clamped": {"e33_C_per_m2": 0.63, "C33_GPa": 409}, "ions'_part_of_e33_C_per_m2": {"linear": -2.31, "between strains of ±0.5%": -2.31}}}, "tetragonal (P4₂/nmc)": {"mean_static_permittivity": {"r²SCAN+rVV10": 151.2, "r²SCAN": 68.2, "PBEsol": 61.9, "LDA": 63.0}, "static_permittivity's_principal_values": {"r²SCAN+rVV10": [19.1, 60.8, 373.7], "r²SCAN": [19.1, 79.9, 105.6], "PBEsol": [20.7, 65.3, 99.6], "LDA": [20.7, 54.9, 113.3]}, "mean_optical_permittivity": {"r²SCAN+rVV10": 5.17, "r²SCAN": 5.13, "PBEsol": 5.66, "LDA": 5.67}, "gap_eV": {"r²SCAN+rVV10": 3.64, "r²SCAN": 3.65, "PBEsol": 3.09, "LDA": 3.01}, "lattice_constants_A": {"r²SCAN+rVV10": [5.264, 5.118, 5.119], "r²SCAN": [5.296, 5.13, 5.134], "PBEsol": [5.242, 5.107, 5.107], "LDA": [5.173, 5.069, 5.07]}, "share_of_Hf_and_Zr_with_eight_bonds_of_those_that_vacancies_allow": {"r²SCAN+rVV10": 0.78, "r²SCAN": 0.72, "PBEsol": 0.75, "LDA": 0.78}, "no_value": {"r²SCAN+rVV10": "It's unstable against some strain, so nothing that rests on its stiffness is given.", "HSE06": "It distorted past our own limits for counting it as that phase. It ended 0.45 Å rms from the pure tetragonal phase, with 2 atoms over 0.7 Å from its sites, and 18% of the way to the antipolar phase."}, "what_explains_them_in_r²SCAN+rVV10": {"volume_per_cation_site_A3": 34.48, "density_g_per_cm3": 6.029, "by_element": {"Zr": {"coordination": 6.3, "bond_A": 2.143, "bader_charge_e": 2.68, "mean_born_charge_e": 5.43, "shift_against_O_pm_per_MV_per_cm": 4.15}, "O": {"coordination": 3.2, "bond_A": 2.144, "bader_charge_e": -1.35, "mean_born_charge_e": -2.73}, "Se": {"coordination": 3.9, "bond_A": 2.57, "bader_charge_e": -1.05, "mean_born_charge_e": -1.85, "shift_against_O_pm_per_MV_per_cm": -5.31}}, "largest_shear_stress_that_the_held_shape_leaves_GPa": 1.2, "anions'_mean_tetragonal_shift_along_a_b_c_A": [0.3, 0.01, 0.01], "vacancies'_and_guest_anions'_sites": [{"what": "Se", "bonded_sites": ["Zr", "Zr", "Zr", "Zr"]}], "effective_polar_frequency_per_cm": 113, "ions'_part_of_the_permittivity_33": {"linear": 211.2, "between fields of ±1 MV/cm": 96.4}}}, "monoclinic (P2₁/c)": {"mean_static_permittivity": {"r²SCAN+rVV10": 20.8, "r²SCAN": 21.3, "PBEsol": 21.8, "LDA": 20.5, "HSE06": 20.4}, "static_permittivity's_principal_values": {"r²SCAN+rVV10": [17.0, 21.7, 23.8], "r²SCAN": [17.3, 22.2, 24.3], "PBEsol": [17.6, 22.6, 25.1], "LDA": [16.6, 21.2, 23.6], "HSE06": [16.9, 21.1, 23.1]}, "mean_optical_permittivity": {"r²SCAN+rVV10": 5.07, "r²SCAN": 5.03, "PBEsol": 5.51, "LDA": 5.5, "HSE06": 4.67}, "Hill_bulk_and_shear_moduli_GPa": {"r²SCAN+rVV10": [171, 94]}, "gap_eV": {"r²SCAN+rVV10": 3.05, "r²SCAN": 3.04, "PBEsol": 2.52, "LDA": 2.48, "HSE06": 3.87}, "lattice_constants_A": {"r²SCAN+rVV10": [5.262, 5.139, 5.271], "r²SCAN": [5.297, 5.163, 5.271], "PBEsol": [5.265, 5.136, 5.253], "LDA": [5.212, 5.094, 5.22], "HSE06": [5.292, 5.16, 5.245]}, "what_explains_them_in_r²SCAN+rVV10": {"angles_deg": [90.0, 90.0, 98.9], "volume_per_cation_site_A3": 35.2, "density_g_per_cm3": 5.905, "by_element": {"Zr": {"coordination": 6.7, "bond_A": 2.148, "bader_charge_e": 2.67, "mean_born_charge_e": 5.32, "shift_against_O_pm_per_MV_per_cm": 0.59}, "O": {"coordination": 3.4, "bond_A": 2.147, "bader_charge_e": -1.34, "mean_born_charge_e": -2.67}, "Se": {"coordination": 3.8, "bond_A": 2.587, "bader_charge_e": -1.02, "mean_born_charge_e": -1.8, "shift_against_O_pm_per_MV_per_cm": 0.1}}, "largest_shear_stress_that_the_held_shape_leaves_GPa": 1.2, "vacancies'_and_guest_anions'_sites": [{"what": "Se", "bonded_sites": ["Zr", "Zr", "Zr"]}], "effective_polar_frequency_per_cm": 338, "ions'_part_of_the_permittivity_33": {"linear": 16.6, "between fields of ±1 MV/cm": 16.6}}}}, "changes": {"from": "ZrO2, stress-free", "the polar phase's mean static permittivity": {"r²SCAN+rVV10": 0.8, "r²SCAN": 1.0, "PBEsol": 0.7, "LDA": 0.7, "HSE06": 0.9, "methods_agree_on_the_sign": "yes"}, "the polar phase's e33, in C/m²": {"r²SCAN+rVV10": -0.02, "r²SCAN": -0.05, "PBEsol": 0.0, "LDA": 0.01, "HSE06": -0.09, "methods_agree_on_the_sign": "too close to tell"}, "the polar phase's d33 with its plane clamped, in pm/V": {"r²SCAN+rVV10": -0.3, "r²SCAN": -0.38, "PBEsol": -0.24, "LDA": -0.24, "HSE06": -0.47, "methods_agree_on_the_sign": "yes"}, "the tetragonal phase's mean static permittivity": {"r²SCAN+rVV10": 102.5, "r²SCAN": 11.4, "PBEsol": 10.4, "LDA": 22.8, "methods_agree_on_the_sign": "yes"}, "the monoclinic phase's mean static permittivity": {"r²SCAN+rVV10": 1.0, "r²SCAN": 1.2, "PBEsol": 1.2, "LDA": 1.0, "HSE06": 1.2, "methods_agree_on_the_sign": "yes"}}, "r²SCAN+rVV10_structure_of_the_polar_phase": {"cell_A": [[10.586, 0.0, 0.0], [0.0, 10.171, 0.0], [0.0, 0.0, 10.19]], "fractional_positions": {"Zr": "0.9867 0.9878 0.0026; 0.9822 0.9909 0.5080; 0.0191 0.7545 0.7577; 0.0125 0.7695 0.2689; 0.9720 0.4521 0.9900; 0.9830 0.4944 0.4993; 0.0151 0.2527 0.7414; 0.0151 0.2564 0.2524; 0.7666 0.9898 0.7536; 0.7634 0.9940 0.2505; 0.7358 0.7546 0.0023; 0.7339 0.7590 0.5020; 0.7638 0.4920 0.7454; 0.7633 0.4928 0.2483; 0.7266 0.2534 0.0015; 0.7351 0.2590 0.4978; 0.4904 0.9950 0.9973; 0.4848 0.9931 0.4992; 0.5184 0.7588 0.7485; 0.5163 0.7595 0.2502; 0.4834 0.4920 0.9991; 0.4837 0.4937 0.4976; 0.5149 0.2603 0.7477; 0.5124 0.2635 0.2513; 0.2663 0.9951 0.7475; 0.2674 0.9950 0.2517; 0.2560 0.7722 0.9962; 0.2346 0.7608 0.5039; 0.2652 0.4937 0.7462; 0.2615 0.4959 0.2471; 0.2350 0.2569 0.9973; 0.2354 0.2617 0.4975", "O": "0.8664 0.8563 0.8785; 0.8835 0.8528 0.6305; 0.8645 0.8614 0.3827; 0.8808 0.8624 0.1363; 0.9349 0.5749 0.7981; 0.8111 0.5875 0.5624; 0.9301 0.5954 0.3193; 0.8033 0.5736 0.0613; 0.8585 0.3428 0.8671; 0.8840 0.3550 0.6197; 0.8656 0.3591 0.3721; 0.8744 0.3420 0.1263; 0.9371 0.0857 0.8161; 0.8168 0.0919 0.5731; 0.9327 0.0909 0.3220; 0.8140 0.0868 0.0651; 0.6193 0.8915 0.8757; 0.6347 0.8949 0.6251; 0.6158 0.8952 0.3747; 0.6355 0.8937 0.1244; 0.6862 0.6608 0.8171; 0.5655 0.6612 0.5679; 0.6830 0.6624 0.3165; 0.5637 0.6627 0.0669; 0.6135 0.3927 0.8737; 0.6338 0.3930 0.6220; 0.6148 0.3963 0.3739; 0.6275 0.3937 0.1252; 0.6787 0.1551 0.8225; 0.5669 0.1605 0.5684; 0.6828 0.1640 0.3177; 0.5637 0.1605 0.0734; 0.3758 0.8622 0.8689; 0.3847 0.8579 0.6227; 0.3658 0.8565 0.3732; 0.3902 0.8633 0.1236; 0.4356 0.5920 0.8185; 0.3167 0.5902 0.5650; 0.4323 0.5912 0.3165; 0.3164 0.5959 0.0690; 0.3639 0.3599 0.8733; 0.3845 0.3581 0.6223; 0.3638 0.3603 0.3723; 0.3801 0.3584 0.1230; 0.4335 0.0947 0.8196; 0.3161 0.0923 0.5661; 0.4343 0.0932 0.3204; 0.3169 0.0909 0.0667; 0.1269 0.9046 0.8759; 0.1319 0.8950 0.6284; 0.1184 0.9020 0.3824; 0.1387 0.8987 0.1306; 0.1959 0.6695 0.8021; 0.0641 0.6643 0.5649; 0.1812 0.6636 0.3201; 0.1134 0.3885 0.8686; 0.1348 0.3954 0.6207; 0.1141 0.3964 0.3721; 0.1295 0.3921 0.1213; 0.1861 0.1635 0.8128; 0.0676 0.1613 0.5644; 0.1846 0.1638 0.3159; 0.0636 0.1611 0.0650", "Se": "0.0417 0.6762 0.0345"}}, "notes_on_the_results": {"doubts": ["In every method the tetragonal cell has distorted with the cell's own period, and only 72 to 78% of the Hf and Zr that could have eight bonds keep them. That can halve its permittivity.", "In r²SCAN+rVV10 the tetragonal cell would deform if it were wholly free, so its permittivity is only that of a held cell. The other methods weren't tested for that.", "The tetragonal phase's ions don't respond linearly to fields of ±1 MV/cm in r²SCAN+rVV10, so its linear values may hold only for much smaller ones.", "The methods disagree widely on the tetragonal phase's mean static permittivity: from 61.9 to 151.2."]}, "run_times": ["one phase's search with PET-MAD, and its r²SCAN+rVV10 relaxations in our DFT code, 6 runs (96 atoms): 328 to 1,735 s each on 8 vCPUs (Intel Xeon).", "r²SCAN+rVV10 relaxations and responses to fields and strains, for 3 phases, in our DFT code (96 atoms): 2,508 s on 16 vCPUs (AMD EPYC).", "the phases relaxed again in r²SCAN, in our DFT code, with steps from PET-MAD (96 atoms): 402 s on 8 vCPUs (Intel Xeon).", "r²SCAN relaxations and responses to fields and strains, for 3 phases, in our DFT code (96 atoms): 2,202 s on 16 vCPUs (Intel Xeon).", "the phases relaxed again in PBEsol, in our DFT code, with steps from PET-MAD (96 atoms): 164 s on 8 vCPUs (Intel Xeon).", "PBEsol relaxations and responses to fields and strains, for 3 phases, in our DFT code (96 atoms): 1,004 s on 16 vCPUs (AMD EPYC).", "the phases relaxed again in LDA, in our DFT code, with steps from PET-MAD (96 atoms): 151 s on 8 vCPUs (AMD EPYC).", "LDA relaxations and responses to fields and strains, for 3 phases, in our DFT code (96 atoms): 1,409 s on 16 vCPUs (Intel Xeon).", "HSE06 relaxations and responses to fields and strains, for 3 phases, in our DFT code (96 atoms): 21,096 s on 16 vCPUs (Intel Xeon 6975P-C)."]}